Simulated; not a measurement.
{"formula": "Hf3Ti4As4", "space_group": "Immm", "property": "plasma frequency and Fermi velocity", "method": {"name": "r²SCAN", "program": "The DFT code and BoltzTraP2 26.3.1", "known_error": "In our tests on 28 metals, its plasma frequencies missed the measured ones by 13% in the median and were mostly too high, most of all in the magnets Fe and FeSn, at 1.7 and 2.6 times the measured."}, "notes": ["BoltzTraP2 interpolated the bands from 498 irreducible k-points. The sums over the Fermi surface are at 300 K, without spin–orbit coupling. The plasma frequency is Drude's, unscreened. All electrons are taken to have one mean free path λ, which isn't calculated. Correlations that make electrons heavier are left out."], "values": {"plasma_frequency_eV": 2.99, "rms_fermi_velocity_1e5_m_per_s": 3.5, "resistivity_times_mean_free_path_1e-16_ohm_m2": 20.1, "lowest_plasma_frequency_eV": 2.68, "highest_plasma_frequency_eV": 3.19, "resistivity_times_mean_free_path_along_best_axis_1e-16_ohm_m2": 16.8, "resistivity_times_mean_free_path_along_worst_axis_1e-16_ohm_m2": 25.5}, "structure": {"cell": {"a": 3.534, "b": 7.665, "c": 14.205}, "sites": [["Hf", "2a", 0, 0, 0], ["Hf", "4j", 0.5, 0, 0.3911], ["Ti", "8l", 0, 0.3106, 0.3291], ["As", "4h", 0, 0.2046, 0.5], ["As", "4i", 0, 0, 0.2464]], "relaxed_in": "r²SCAN", "starting_structure": "a calculated one from the Alexandria database"}, "ground_state": {"method": "r²SCAN", "program": "dft", "energy_above_hull_meV_per_atom": 97, "magnetic_order": "none"}, "notes_on_the_results": {"notes": ["The plasma frequency is 3.19 eV along a, 3.10 along b and 2.68 along c, with a root mean square of 2.99. On their own k-mesh, these sums have 0.49 states per eV and atom at the Fermi level.", "The resistivity times λ is 16.8 × 10⁻¹⁶ Ω m² along a, 19.8 along b and 25.5 along c, with a harmonic mean of 20.1."]}, "run_times": {"this_property": ["r²SCAN single point with band energies, 5 runs (11 atoms, 225 k-points): from 15 s (bands at 76 k-points) to 78 s (bands at 498 k-points) on 16 vCPUs, summing to 3.3 min.", "BoltzTraP2, band interpolation and Boltzmann transport, 3 runs (11 atoms, 6 bands): from 3 s (76 irreducible k-points) to 3 s (498 irreducible k-points) on 4 vCPUs (AMD EPYC), summing to 9 s.", "Together these used 54 vCPU-minutes."]}}